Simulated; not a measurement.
{"formula": "C6H3Li2N3O7", "space_group": "P2_1", "property": "infrared spectrum", "method": {"name": "r²SCAN+rVV10, from the harmonic vibrations at Γ and the Born charges, with the response to a field in r²SCAN", "program": "dft", "known_error": "In our tests of r²SCAN on 200 measured infrared and Raman lines of 41 crystals, half of the frequencies were within 1.6% and nine in ten within 7%, soft ones worst, but no intensity was compared with a measurement."}, "notes": ["By symmetry, the optical modes are 62A + 61B, seen in both Raman and infrared spectra.", "Only a few kinds of bond are examined in naming a mode's motion, so it may also stretch others.", "The lines are at their harmonic, transverse frequencies. Stability away from Γ wasn't calculated. Intensities are areas, averaged over directions and for a mole of the formula as it's written. A relative one has the largest as 100. Brackets give the direction of the field that is absorbed. Only the main shares of the kinetic energy are given.", "The remaining notes are on the crystal's structure and ground state.", "The gap in r²SCAN+rVV10 is typically 20 to 30% too narrow, by our tests."], "caution": "Some of these results are doubtful; see the notes after them.", "structure": {"cell": {"a": 4.637, "b": 15.447, "c": 5.984, "beta": 96.22}, "sites": [["Li", "2a", 0.1692, 0, 0.3032], ["Li", "2a", 0.2663, 0.9301, 0.8617], ["C", "2a", -0.0008, 0.261, 0.0615], ["C", "2a", 0.1037, 0.1764, 0.1024], ["C", "2a", 0.0597, 0.3234, 0.8754], ["C", "2a", 0.1444, 0.6689, 0.5857], ["C", "2a", 0.2541, 0.7518, 0.6304], ["C", "2a", 0.2954, 0.1227, 0.9631], ["O", "2a", 0.0812, 0.8911, 0.1407], ["O", "2a", -0.0097, 0.4705, 0.4049], ["O", "2a", 0.3112, 0.0446, 1.0066], ["O", "2a", 0.2507, 0.3038, 0.744], ["O", "2a", 0.4282, 0.1602, 0.8147], ["O", "2a", 0.3659, 0.4154, 0.2729], ["O", "2a", 0.4146, 0.491, 0.5815], ["N", "2a", -0.0278, 0.6321, 0.7203], ["N", "2a", 0.1824, 0.7961, 0.8049], ["N", "2a", 0.2616, 0.4588, 0.4197], ["H", "2a", 0.2006, 0.6321, 0.4426], ["H", "2a", 0.3428, 0.2367, 0.7814], ["H", "2a", 0.4002, 0.7832, 0.5257]], "relaxed_in": "r²SCAN+rVV10", "starting_structure": "a measured one from the Crystallography Open Database"}, "values": {"infrared_active_lines": 123, "strongest_line_cm-1": 1085, "its_intensity_km_per_mol": 1403, "total_intensity_km_per_mol": 10814, "highest_polar_longitudinal_frequency_cm-1": 3196, "lines": [{"frequency_cm-1": 34, "symmetry": "A (∥ b)", "relative_intensity": 0, "raman_active": true, "kinetic_energy": "O 55%, C 25%, N 15%"}, {"frequency_cm-1": 47, "symmetry": "A (∥ b)", "relative_intensity": 0, "raman_active": true, "kinetic_energy": "O 65%"}, {"frequency_cm-1": 57, "symmetry": "A (∥ b)", "relative_intensity": 0, "raman_active": true, "kinetic_energy": "O 51%, C 28%, N 16%"}, {"frequency_cm-1": 64, "symmetry": "B (⊥ b)", "relative_intensity": 0, "raman_active": true, "kinetic_energy": "O 68%"}, {"frequency_cm-1": 77, "symmetry": "A (∥ b)", "relative_intensity": 0, "raman_active": true, "kinetic_energy": "O 47%, C 31%, N 16%", "motion": "shifts C₆H₃O₄N₂ groups"}, {"frequency_cm-1": 88, "symmetry": "B (⊥ b)", "relative_intensity": 0, "raman_active": true, "kinetic_energy": "O 69%, C 20%", "motion": "turns C₆H₃O₄N₂ groups"}, {"frequency_cm-1": 96, "symmetry": "B (⊥ b)", "relative_intensity": 1, "raman_active": true, "kinetic_energy": "O 58%, C 25%", "motion": "turns C₆H₃O₄N₂ groups"}, {"frequency_cm-1": 99, "symmetry": "B (⊥ b)", "relative_intensity": 0, "raman_active": true, "kinetic_energy": "O 67%"}, {"frequency_cm-1": 101, "symmetry": "A (∥ b)", "relative_intensity": 0, "raman_active": true, "kinetic_energy": "O 48%, C 33%", "motion": "turns C₆H₃O₄N₂ groups"}, {"frequency_cm-1": 106, "symmetry": "A (∥ b)", "relative_intensity": 0, "raman_active": true, "kinetic_energy": "O 71%"}, {"frequency_cm-1": 107, "symmetry": "B (⊥ b)", "relative_intensity": 0, "raman_active": true, "kinetic_energy": "O 63%, N 21%"}, {"frequency_cm-1": 113, "symmetry": "A (∥ b)", "relative_intensity": 0, "raman_active": true, "kinetic_energy": "O 78%", "motion": "bends C₆H₃O₄N₂ groups"}, {"frequency_cm-1": 120, "symmetry": "B (⊥ b)", "relative_intensity": 0, "raman_active": true, "kinetic_energy": "O 61%, C 22%"}, {"frequency_cm-1": 122, "symmetry": "A (∥ b)", "relative_intensity": 0, "raman_active": true, "kinetic_energy": "O 72%, N 15%"}, {"frequency_cm-1": 133, "symmetry": "A (∥ b)", "relative_intensity": 0, "raman_active": true, "kinetic_energy": "O 82%"}, {"frequency_cm-1": 133, "symmetry": "B (⊥ b)", "relative_intensity": 0, "raman_active": true, "kinetic_energy": "O 89%", "motion": "turns NO₃ groups"}, {"frequency_cm-1": 143, "symmetry": "A (∥ b)", "relative_intensity": 2, "raman_active": true, "kinetic_energy": "O 66%, N 19%"}, {"frequency_cm-1": 148, "symmetry": "B (⊥ b)", "relative_intensity": 0, "raman_active": true, "kinetic_energy": "O 52%, N 23%, C 20%"}, {"frequency_cm-1": 152, "symmetry": "B (⊥ b)", "relative_intensity": 0, "raman_active": true, "kinetic_energy": "O 44%, C 27%, N 26%"}, {"frequency_cm-1": 153, "symmetry": "A (∥ b)", "relative_intensity": 1, "raman_active": true, "kinetic_energy": "O 67%, C 16%"}, {"frequency_cm-1": 157, "symmetry": "B (⊥ b)", "relative_intensity": 0, "raman_active": true, "kinetic_energy": "O 60%, C 17%, N 17%"}, {"frequency_cm-1": 164, "symmetry": "B (⊥ b)", "relative_intensity": 0, "raman_active": true, "kinetic_energy": "O 86%", "motion": "bends C₆H₃O₄N₂ groups"}, {"frequency_cm-1": 165, "symmetry": "A (∥ b)", "relative_intensity": 0, "raman_active": true, "kinetic_energy": "O 62%, N 22%"}, {"frequency_cm-1": 180, "symmetry": "A (∥ b)", "relative_intensity": 0, "raman_active": true, "kinetic_energy": "O 87%", "motion": "turns NO₃ groups"}, {"frequency_cm-1": 180, "symmetry": "B (⊥ b)", "relative_intensity": 0, "raman_active": true, "kinetic_energy": "O 89%", "motion": "turns NO₃ groups"}, {"frequency_cm-1": 211, "symmetry": "B (⊥ b)", "relative_intensity": 0, "raman_active": true, "kinetic_energy": "O 68%, C 18%"}, {"frequency_cm-1": 217, "symmetry": "A (∥ b)", "relative_intensity": 2, "raman_active": true, "kinetic_energy": "O 80%"}, {"frequency_cm-1": 243, "symmetry": "A (∥ b)", "relative_intensity": 0, "raman_active": true, "kinetic_energy": "C 64%, O 18%", "motion": "bends C₆H₃O₄N₂ groups"}, {"frequency_cm-1": 244, "symmetry": "B (⊥ b)", "relative_intensity": 0, "raman_active": true, "kinetic_energy": "C 54%, O 29%", "motion": "bends C₆H₃O₄N₂ groups"}, {"frequency_cm-1": 306, "symmetry": "A (∥ b)", "relative_intensity": 0, "raman_active": true, "kinetic_energy": "O 53%, C 23%", "motion": "bends C₆H₃O₄N₂ groups"}, {"frequency_cm-1": 312, "symmetry": "B (⊥ b)", "relative_intensity": 0, "raman_active": true, "kinetic_energy": "O 51%, C 26%, N 17%", "motion": "bends C₆H₃O₄N₂ groups"}, {"frequency_cm-1": 343, "symmetry": "A (∥ b)", "relative_intensity": 7, "raman_active": true, "kinetic_energy": "Li 87%"}, {"frequency_cm-1": 345, "symmetry": "B (⊥ b)", "relative_intensity": 1, "raman_active": true, "kinetic_energy": "Li 87%"}, {"frequency_cm-1": 355, "symmetry": "A (∥ b)", "relative_intensity": 64, "raman_active": true, "kinetic_energy": "O 40%, Li 35%"}, {"frequency_cm-1": 358, "symmetry": "B (⊥ b)", "relative_intensity": 3, "raman_active": true, "kinetic_energy": "Li 47%, O 33%, C 15%"}, {"frequency_cm-1": 369, "symmetry": "B (⊥ b)", "relative_intensity": 9, "raman_active": true, "kinetic_energy": "Li 63%, O 28%"}, {"frequency_cm-1": 372, "symmetry": "A (∥ b)", "relative_intensity": 1, "raman_active": true, "kinetic_energy": "Li 55%, O 26%"}, {"frequency_cm-1": 380, "symmetry": "B (⊥ b)", "relative_intensity": 19, "raman_active": true, "kinetic_energy": "Li 59%, O 25%"}, {"frequency_cm-1": 387, "symmetry": "A (∥ b)", "relative_intensity": 0, "raman_active": true, "kinetic_energy": "Li 85%"}, {"frequency_cm-1": 391, "symmetry": "A (∥ b)", "relative_intensity": 0, "raman_active": true, "kinetic_energy": "Li 73%, O 15%"}, {"frequency_cm-1": 392, "symmetry": "B (⊥ b)", "relative_intensity": 6, "raman_active": true, "kinetic_energy": "Li 39%, O 33%, C 18%"}, {"frequency_cm-1": 397, "symmetry": "A (∥ b)", "relative_intensity": 1, "raman_active": true, "kinetic_energy": "Li 40%, O 32%, C 23%"}, {"frequency_cm-1": 411, "symmetry": "B (⊥ b)", "relative_intensity": 1, "raman_active": true, "kinetic_energy": "Li 70%, O 16%"}, {"frequency_cm-1": 424, "symmetry": "B (⊥ b)", "relative_intensity": 11, "raman_active": true, "kinetic_energy": "O 42%, Li 33%, C 15%", "motion": "bends C₆H₃O₄N₂ groups"}, {"frequency_cm-1": 426, "symmetry": "A (∥ b)", "relative_intensity": 19, "raman_active": true, "kinetic_energy": "Li 65%, C 15%"}, {"frequency_cm-1": 429, "symmetry": "A (∥ b)", "relative_intensity": 18, "raman_active": true, "kinetic_energy": "Li 48%, O 36%"}, {"frequency_cm-1": 448, "symmetry": "B (⊥ b)", "relative_intensity": 2, "raman_active": true, "kinetic_energy": "Li 76%"}, {"frequency_cm-1": 448, "symmetry": "A (∥ b)", "relative_intensity": 1, "raman_active": true, "kinetic_energy": "C 55%, Li 17%", "motion": "bends C₆H₃O₄N₂ groups"}, {"frequency_cm-1": 454, "symmetry": "B (⊥ b)", "relative_intensity": 0, "raman_active": true, "kinetic_energy": "C 60%", "motion": "bends C₆H₃O₄N₂ groups"}, {"frequency_cm-1": 465, "symmetry": "A (∥ b)", "relative_intensity": 2, "raman_active": true, "kinetic_energy": "N 47%, C 36%", "motion": "bends C₆H₃O₄N₂ groups"}, {"frequency_cm-1": 469, "symmetry": "B (⊥ b)", "relative_intensity": 8, "raman_active": true, "kinetic_energy": "N 50%, C 35%", "motion": "bends C₆H₃O₄N₂ groups"}, {"frequency_cm-1": 487, "symmetry": "A (∥ b)", "relative_intensity": 0, "raman_active": true, "kinetic_energy": "O 48%, C 27%, Li 20%", "motion": "bends C₆H₃O₄N₂ groups"}, {"frequency_cm-1": 517, "symmetry": "B (⊥ b)", "relative_intensity": 0, "raman_active": true, "kinetic_energy": "Li 36%, O 33%, C 20%"}, {"frequency_cm-1": 520, "symmetry": "A (∥ b)", "relative_intensity": 2, "raman_active": true, "kinetic_energy": "O 44%, C 26%"}, {"frequency_cm-1": 532, "symmetry": "B (⊥ b)", "relative_intensity": 3, "raman_active": true, "kinetic_energy": "O 50%, C 21%, Li 16%", "motion": "bends C₆H₃O₄N₂ groups"}, {"frequency_cm-1": 624, "symmetry": "A (∥ b)", "relative_intensity": 2, "raman_active": true, "kinetic_energy": "O 39%, C 28%, N 28%", "motion": "bends C₆H₃O₄N₂ groups"}, {"frequency_cm-1": 628, "symmetry": "B (⊥ b)", "relative_intensity": 0, "raman_active": true, "kinetic_energy": "O 41%, C 29%, N 25%", "motion": "bends C₆H₃O₄N₂ groups"}, {"frequency_cm-1": 638, "symmetry": "A (∥ b)", "relative_intensity": 9, "raman_active": true, "kinetic_energy": "C 34%, O 33%, N 19%", "motion": "bends C₆H₃O₄N₂ groups"}, {"frequency_cm-1": 649, "symmetry": "B (⊥ b)", "relative_intensity": 2, "raman_active": true, "kinetic_energy": "C 35%, O 28%, N 25%", "motion": "bends C₆H₃O₄N₂ groups"}, {"frequency_cm-1": 687, "symmetry": "A (∥ b)", "relative_intensity": 1, "raman_active": true, "kinetic_energy": "N 50%, C 23%, O 22%", "motion": "bends C₆H₃O₄N₂ groups"}, {"frequency_cm-1": 691, "symmetry": "B (⊥ b)", "relative_intensity": 0, "raman_active": true, "kinetic_energy": "N 44%, C 25%, O 25%", "motion": "bends C₆H₃O₄N₂ groups"}, {"frequency_cm-1": 726, "symmetry": "A (∥ b)", "relative_intensity": 0, "raman_active": true, "kinetic_energy": "C 46%, O 27%, N 20%", "motion": "bends C₆H₃O₄N₂ groups"}, {"frequency_cm-1": 727, "symmetry": "B (⊥ b)", "relative_intensity": 0, "raman_active": true, "kinetic_energy": "C 57%, N 23%", "motion": "bends C₆H₃O₄N₂ groups"}, {"frequency_cm-1": 728, "symmetry": "B (⊥ b)", "relative_intensity": 0, "raman_active": true, "kinetic_energy": "O 89%", "motion": "bends NO₃ groups"}, {"frequency_cm-1": 729, "symmetry": "A (∥ b)", "relative_intensity": 0, "raman_active": true, "kinetic_energy": "O 73%", "motion": "bends NO₃ groups"}, {"frequency_cm-1": 769, "symmetry": "B (⊥ b)", "relative_intensity": 3, "raman_active": true, "kinetic_energy": "C 77%", "motion": "bends C₆H₃O₄N₂ groups"}, {"frequency_cm-1": 769, "symmetry": "A (∥ b)", "relative_intensity": 0, "raman_active": true, "kinetic_energy": "C 76%, O 16%", "motion": "bends C₆H₃O₄N₂ groups"}, {"frequency_cm-1": 772, "symmetry": "A (∥ b)", "relative_intensity": 0, "raman_active": true, "kinetic_energy": "O 87%", "motion": "bends NO₃ groups"}, {"frequency_cm-1": 773, "symmetry": "B (⊥ b)", "relative_intensity": 0, "raman_active": true, "kinetic_energy": "O 89%", "motion": "bends NO₃ groups"}, {"frequency_cm-1": 818, "symmetry": "A (∥ b)", "relative_intensity": 3, "raman_active": true, "kinetic_energy": "N 77%, O 23%", "motion": "bends NO₃ groups"}, {"frequency_cm-1": 820, "symmetry": "B (⊥ b)", "relative_intensity": 0, "raman_active": true, "kinetic_energy": "N 77%, O 23%", "motion": "bends NO₃ groups"}, {"frequency_cm-1": 840, "symmetry": "A (∥ b)", "relative_intensity": 9, "raman_active": true, "kinetic_energy": "C 55%, O 27%"}, {"frequency_cm-1": 846, "symmetry": "B (⊥ b)", "relative_intensity": 3, "raman_active": true, "kinetic_energy": "C 55%, O 27%"}, {"frequency_cm-1": 859, "symmetry": "A (∥ b)", "relative_intensity": 0, "raman_active": true, "kinetic_energy": "C 86%", "motion": "bends C₆H₃O₄N₂ groups"}, {"frequency_cm-1": 859, "symmetry": "B (⊥ b)", "relative_intensity": 0, "raman_active": true, "kinetic_energy": "C 86%", "motion": "bends C₆H₃O₄N₂ groups"}, {"frequency_cm-1": 890, "symmetry": "A (∥ b)", "relative_intensity": 1, "raman_active": true, "kinetic_energy": "O 46%, C 42%"}, {"frequency_cm-1": 892, "symmetry": "B (⊥ b)", "relative_intensity": 4, "raman_active": true, "kinetic_energy": "O 48%, C 41%"}, {"frequency_cm-1": 916, "symmetry": "B (⊥ b)", "relative_intensity": 0, "raman_active": true, "kinetic_energy": "H 75%, C 24%", "motion": "bends C₆H₃O₄N₂ groups"}, {"frequency_cm-1": 916, "symmetry": "A (∥ b)", "relative_intensity": 0, "raman_active": true, "kinetic_energy": "H 75%, C 24%", "motion": "bends C₆H₃O₄N₂ groups"}, {"frequency_cm-1": 1019, "symmetry": "A (∥ b)", "relative_intensity": 0, "raman_active": true, "kinetic_energy": "H 67%, C 33%", "motion": "bends C₆H₃O₄N₂ groups"}, {"frequency_cm-1": 1020, "symmetry": "B (⊥ b)", "relative_intensity": 0, "raman_active": true, "kinetic_energy": "H 67%, C 33%", "motion": "bends C₆H₃O₄N₂ groups"}, {"frequency_cm-1": 1085, "symmetry": "A (∥ b)", "relative_intensity": 100, "raman_active": true, "kinetic_energy": "O 47%, H 27%, C 22%"}, {"frequency_cm-1": 1091, "symmetry": "B (⊥ b)", "relative_intensity": 2, "raman_active": true, "kinetic_energy": "C 57%, H 26%", "motion": "stretches C–C"}, {"frequency_cm-1": 1092, "symmetry": "A (∥ b)", "relative_intensity": 11, "raman_active": true, "kinetic_energy": "C 51%, H 26%"}, {"frequency_cm-1": 1102, "symmetry": "B (⊥ b)", "relative_intensity": 0, "raman_active": true, "kinetic_energy": "O 98%", "motion": "stretches N–O symmetrically"}, {"frequency_cm-1": 1102, "symmetry": "A (∥ b)", "relative_intensity": 0, "raman_active": true, "kinetic_energy": "O 97%", "motion": "stretches N–O symmetrically"}, {"frequency_cm-1": 1118, "symmetry": "B (⊥ b)", "relative_intensity": 0, "raman_active": true, "kinetic_energy": "C 39%, O 31%, N 22%"}, {"frequency_cm-1": 1127, "symmetry": "A (∥ b)", "relative_intensity": 19, "raman_active": true, "kinetic_energy": "C 48%, N 39%"}, {"frequency_cm-1": 1164, "symmetry": "B (⊥ b)", "relative_intensity": 6, "raman_active": true, "kinetic_energy": "H 28%, O 28%, C 26%"}, {"frequency_cm-1": 1210, "symmetry": "B (⊥ b)", "relative_intensity": 0, "raman_active": true, "kinetic_energy": "C 47%, H 34%"}, {"frequency_cm-1": 1210, "symmetry": "A (∥ b)", "relative_intensity": 0, "raman_active": true, "kinetic_energy": "C 47%, H 35%"}, {"frequency_cm-1": 1234, "symmetry": "A (∥ b)", "relative_intensity": 0, "raman_active": true, "kinetic_energy": "H 92%", "motion": "bends C₆H₃O₄N₂ groups"}, {"frequency_cm-1": 1234, "symmetry": "B (⊥ b)", "relative_intensity": 10, "raman_active": true, "kinetic_energy": "H 93%", "motion": "bends C₆H₃O₄N₂ groups"}, {"frequency_cm-1": 1263, "symmetry": "A (∥ b)", "relative_intensity": 5, "raman_active": true, "kinetic_energy": "C 50%, H 42%"}, {"frequency_cm-1": 1268, "symmetry": "B (⊥ b)", "relative_intensity": 4, "raman_active": true, "kinetic_energy": "C 53%, H 41%"}, {"frequency_cm-1": 1286, "symmetry": "B (⊥ b)", "relative_intensity": 4, "raman_active": true, "kinetic_energy": "C 58%, N 34%", "motion": "stretches C–N antisymmetrically"}, {"frequency_cm-1": 1287, "symmetry": "A (∥ b)", "relative_intensity": 0, "raman_active": true, "kinetic_energy": "C 58%, N 35%", "motion": "stretches C–N antisymmetrically"}, {"frequency_cm-1": 1383, "symmetry": "A (∥ b)", "relative_intensity": 4, "raman_active": true, "kinetic_energy": "N 69%, O 29%", "motion": "stretches N–O antisymmetrically"}, {"frequency_cm-1": 1384, "symmetry": "B (⊥ b)", "relative_intensity": 37, "raman_active": true, "kinetic_energy": "N 66%, O 28%", "motion": "stretches N–O antisymmetrically"}, {"frequency_cm-1": 1391, "symmetry": "B (⊥ b)", "relative_intensity": 71, "raman_active": true, "kinetic_energy": "C 41%, O 32%", "motion": "stretches C–O"}, {"frequency_cm-1": 1392, "symmetry": "A (∥ b)", "relative_intensity": 0, "raman_active": true, "kinetic_energy": "C 43%, O 30%, H 16%", "motion": "stretches C–O"}, {"frequency_cm-1": 1408, "symmetry": "B (⊥ b)", "relative_intensity": 3, "raman_active": true, "kinetic_energy": "C 60%, H 21%", "motion": "stretches C–C antisymmetrically"}, {"frequency_cm-1": 1409, "symmetry": "A (∥ b)", "relative_intensity": 0, "raman_active": true, "kinetic_energy": "C 64%, H 20%", "motion": "stretches C–C antisymmetrically"}, {"frequency_cm-1": 1444, "symmetry": "A (∥ b)", "relative_intensity": 80, "raman_active": true, "kinetic_energy": "C 40%, H 30%, O 18%"}, {"frequency_cm-1": 1454, "symmetry": "B (⊥ b)", "relative_intensity": 0, "raman_active": true, "kinetic_energy": "H 41%, C 40%, N 17%"}, {"frequency_cm-1": 1458, "symmetry": "A (∥ b)", "relative_intensity": 10, "raman_active": true, "kinetic_energy": "N 68%, O 30%", "motion": "stretches N–O antisymmetrically"}, {"frequency_cm-1": 1464, "symmetry": "A (∥ b)", "relative_intensity": 54, "raman_active": true, "kinetic_energy": "C 56%, H 22%"}, {"frequency_cm-1": 1470, "symmetry": "B (⊥ b)", "relative_intensity": 34, "raman_active": true, "kinetic_energy": "N 67%, O 30%", "motion": "stretches N–O antisymmetrically"}, {"frequency_cm-1": 1522, "symmetry": "B (⊥ b)", "relative_intensity": 14, "raman_active": true, "kinetic_energy": "C 48%, H 26%, O 25%", "motion": "stretches C–O"}, {"frequency_cm-1": 1579, "symmetry": "B (⊥ b)", "relative_intensity": 11, "raman_active": true, "kinetic_energy": "C 77%"}, {"frequency_cm-1": 1579, "symmetry": "A (∥ b)", "relative_intensity": 0, "raman_active": true, "kinetic_energy": "C 77%"}, {"frequency_cm-1": 1585, "symmetry": "B (⊥ b)", "relative_intensity": 0, "raman_active": true, "kinetic_energy": "C 51%, N 42%", "motion": "stretches C–N antisymmetrically"}, {"frequency_cm-1": 1585, "symmetry": "A (∥ b)", "relative_intensity": 0, "raman_active": true, "kinetic_energy": "C 51%, N 42%", "motion": "stretches C–N antisymmetrically"}, {"frequency_cm-1": 1641, "symmetry": "B (⊥ b)", "relative_intensity": 48, "raman_active": true, "kinetic_energy": "H 56%, C 26%, O 17%", "motion": "bends C₆H₃O₄N₂ groups"}, {"frequency_cm-1": 1642, "symmetry": "A (∥ b)", "relative_intensity": 0, "raman_active": true, "kinetic_energy": "H 57%, C 25%, O 17%", "motion": "bends C₆H₃O₄N₂ groups"}, {"frequency_cm-1": 1752, "symmetry": "A (∥ b)", "relative_intensity": 3, "raman_active": true, "kinetic_energy": "C 58%, O 23%, H 19%", "motion": "stretches C–O"}, {"frequency_cm-1": 1754, "symmetry": "B (⊥ b)", "relative_intensity": 4, "raman_active": true, "kinetic_energy": "C 55%, H 24%, O 21%", "motion": "stretches C–O"}, {"frequency_cm-1": 1759, "symmetry": "B (⊥ b)", "relative_intensity": 0, "raman_active": true, "kinetic_energy": "C 53%, H 26%, O 21%", "motion": "stretches C–O"}, {"frequency_cm-1": 1760, "symmetry": "A (∥ b)", "relative_intensity": 0, "raman_active": true, "kinetic_energy": "C 49%, H 33%, O 18%", "motion": "stretches C–O"}, {"frequency_cm-1": 3167, "symmetry": "A (∥ b)", "relative_intensity": 0, "raman_active": true, "kinetic_energy": "H 92%", "motion": "stretches C–H"}, {"frequency_cm-1": 3168, "symmetry": "B (⊥ b)", "relative_intensity": 0, "raman_active": true, "kinetic_energy": "H 92%", "motion": "stretches C–H"}, {"frequency_cm-1": 3196, "symmetry": "A (∥ b)", "relative_intensity": 0, "raman_active": true, "kinetic_energy": "H 91%", "motion": "stretches C–H"}, {"frequency_cm-1": 3196, "symmetry": "B (⊥ b)", "relative_intensity": 0, "raman_active": true, "kinetic_energy": "H 91%", "motion": "stretches C–H"}]}, "ground_state": {"method": "r²SCAN+rVV10", "program": "dft", "energy_above_hull_meV_per_atom": 351, "magnetic_order": "none"}, "notes_on_the_results": {"notes": ["The second strongest line, at 1444 cm⁻¹, is 80% as strong as the strongest, so a small error could make them change places.", "The Born charges, as means over directions and each element's atoms, are 1.21 for Li, 0.62 for C, −1.21 for O, 0.40 for N and 0.38 for H. A line's dipole needn't follow from the mean Born charges, since their principal values run from 0.98 to 1.49 for Li, from −0.32 to 2.64 for C, from −2.31 to −0.39 for O, from −0.57 to 3.02 for N and from 0.06 to 1.87 for H.", "The lowest vibration at Γ, at 34 cm⁻¹, is too near zero to tell whether the crystal would distort.", "A proton lies in a short hydrogen bond, which harmonic vibrations describe poorly.", "The remaining notes are on the crystal's structure and ground state.", "Its volume ends 5% smaller than in the measured structure from which it began."]}, "run_times": {"this_property": ["r²SCAN+rVV10 finite-difference Γ-point phonons with their ground state (42 atoms, 20 k-points): 12 min on 16 vCPUs (Intel Xeon).", "r²SCAN DFPT permittivity and Born charges with their ground state (42 atoms, 20 k-points, further k-points of its own for the field's response): 18 s on 16 vCPUs (Intel Xeon).", "Together these used 3.3 vCPU-hours."]}}